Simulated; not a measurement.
{"formula": "Cs2RbWF6", "space_group": "Fm-3m", "property": "a calculation that gave no result", "of": {"calculation": "magnetocrystalline anisotropy", "settings": {"functional": "r2SCAN", "self-consistent": false}}, "method": {"name": "magnetocrystalline anisotropy, for the crystal as relaxed in r²SCAN+U (U = 3 eV on W)", "program": "dft"}, "notes": ["The remaining notes are on the crystal's structure and ground state.", "The gap in r²SCAN+U may be too narrow, but a U on Mo or W can also open a gap in a crystal that is really a metal.", "The magnetic orders were compared without spin–orbit coupling, which is strong on W, and can change which is lowest.", "r²SCAN+U can choose the wrong magnetic order, or give one to a crystal that really has none."], "caution": "The crystal's structure or ground state is in some doubt; see the notes after the results.", "structure": {"cell": {"a": 9.437}, "sites": [["Cs", "8c", 0.25, 0.25, 0.25], ["Rb", "4a", 0, 0, 0], ["W", "4b", 0.5, 0.5, 0.5], ["F", "24e", 0.2801, 0, 0]], "relaxed_in": "r²SCAN+U (U = 3 eV on W)", "starting_structure": "a calculated one from the Alexandria database"}, "ground_state": {"method": "r²SCAN+U", "program": "dft", "energy_above_hull_meV_per_atom": 0, "magnetic_order": "ferromagnetic", "kind_of_order_is_decided_in_this_method": false}, "notes_on_the_results": {"notes": ["It gave no orbital moments. In r²SCAN the spin moments within atomic spheres are W 1.48, F 0.05 μB. This calculation leaves out the U, so its moments and gap differ from the ground state's. The net spin moment gives μ₀M = 0.17 T. Without spin–orbit coupling, and on a rough k-mesh, the gap is about 1.8 eV. The crystal and its order are cubic, so to second order in the coupling no direction is favoured. The fourth-order constant that is left isn't calculated. No orbital moments are given, since they come from second variation, which fails for this crystal. The finest k-mesh has 64 points, with a smearing of 0.05 eV.", "The remaining notes are on the crystal's structure and ground state.", "The lowest calculated mixture of competing phases rests on the fitted energy of W, with which that metal's compounds are usually off by 0.1 eV for each of its atoms, and seldom by over 0.3. Alloys and other metal-rich compounds of W are left out in r²SCAN+U, and one of them might lower the mixture.", "The magnetic order is undecided, since the lowest states are too close to rank with confidence.", "The gap depends on the order: in r²SCAN+U and on the same k-points, another state, with opposed spins and no net moment, has a gap that is 0.12 eV wider."]}, "run_times": {"this_calculation": ["r²SCAN single point with force-theorem magnetic anisotropy, stopped by an error (10 atoms, 4×4×4 k-mesh, spin-polarised): 6 s on 16 vCPUs (AMD EPYC).", "r²SCAN single point (10 atoms, 4×4×4 k-mesh, spin-polarised): 7 s on 4 vCPUs (AMD EPYC).", "Together these used 2.1 vCPU-minutes."]}}